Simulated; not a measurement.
{"formula": "AlB2", "space_group": "P6/mmm", "property": "lattice thermal conductivity", "of": {"temperature_K": 300}, "method": {"name": "the phonons' Boltzmann equation with three-phonon, four-phonon and isotope scattering but none by electrons, and wave-like tunnelling between branches, on forces from r²SCAN", "program": "The DFT code, phono3py 4.13 and FourPhonon 1.3, with our own scripts for the force constants", "known_error": "In our test on six metals, against the lattice's part in published calculations that have the electrons' scattering, three came within 15% and three were about 2 to 4 times too high, and four carbides and nitrides that we checked for their high values were 4 to 9 times too high."}, "notes": ["The conductivity is a mean over directions, for the perfect lattice as it is at 0 K, whether or not that survives to this temperature.", "The force constants were fitted to the forces in 78 randomly displaced supercells, without the long-range forces of Born charges, which need a gap.", "In r²SCAN the crystal has no gap, or one of under 0.1 eV. Heat that electrons carry, which is most of a good metal's, is left out, and so is their scattering of phonons. In our test, InAs, InSb and black phosphorus, whose calculated gaps are under 0.1 eV, came within 13% of their measured conductivities. Cu, TiC and θ-TaN came within 15% of the lattice's part in published calculations that have that scattering, but W was 4 times as high. Al was about 2 to 3.5 times as high as published even without it. TiN, HfN, TaC and NbC, which were checked for their high values, were 4 to 9 times as high as published lattice parts.", "The strongest bonds set the cubic forces' share, which says little of a loosely held atom.", "The carriers' medians are weighted by the heat that each mode carries, and that of the free path needn't be the product of the other two. These medians follow whichever modes still carry the heat, so more scattering can raise them.", "Branches are counted from the lowest at each wavevector.", "The phonons' mesh has 6,137 wavevectors, and a listed mode's share of the heat is that of all its equivalent wavevectors together. The modes nearest Γ also stand for the longer waves that the mesh misses, so their shares, and those of the lowest frequencies, depend on the mesh.", "Tunnelling between branches is in the conductivity, and is left out of the shares of the heat and of the medians. Tunnelling isn't calculated again for any figure in grains, with one isotope or without four-phonon scattering.", "The grains' walls are taken to scatter every phonon.", "The heat capacity and the diffusivity too are the vibrations' alone.", "The supercells' electrons are smeared by 0.2 eV, which weakens any anomaly that comes from the Fermi surface.", "Wavevectors q are in the reciprocal axes of the conventional cell."], "values": {"conductivity_W_per_m_K": 33, "conductivity_by_axis_W_per_m_K": {"a": 38, "b": 38, "c": 23}, "isotopically_pure_conductivity_W_per_m_K": 36, "conductivity_in_100_nm_grains_W_per_m_K": 24, "lattice_thermal_diffusivity_mm2_per_s": 11, "isochoric_heat_capacity_MJ_per_m3_K": 3.1, "heat_carriers": {"median_free_path_nm": 13, "median_speed_km_per_s": 8.1, "median_lifetime_ps": 1.8, "percent_of_heat_capacity_that_carries_half_the_heat": 5.5}, "frequency_below_which_heat_is_carried_cm-1": {"50%": 261, "90%": 575}, "percent_of_heat_by_frequency_cm-1": {"0 to 100": 22, "100 to 200": 20, "200 to 300": 12, "300 to 400": 14, "400 to 500": 12, "500 to 600": 11, "600 to 700": 4, "700 to 800": 3, "over 800": 2}, "percent_of_heat_by_branch": {"1": 12, "2": 20, "3": 24, "4": 14, "5": 7, "6": 9, "7 to 9": 14}, "modes_that_carry_the_most_heat": [{"branch": 3, "at": "q = (1/19, 0, 0)", "equivalent_wavevectors": 6, "frequency_cm-1": 87, "speed_km_per_s": 12, "lifetime_ps": 29, "percent_of_heat": 3.6}, {"branch": 2, "at": "q = (1/19, 0, 0)", "equivalent_wavevectors": 6, "frequency_cm-1": 58, "speed_km_per_s": 8.1, "lifetime_ps": 57, "percent_of_heat": 3.3}, {"branch": 3, "at": "q = (0, 0, 1/17)", "equivalent_wavevectors": 2, "frequency_cm-1": 65, "speed_km_per_s": 11, "lifetime_ps": 96, "percent_of_heat": 3.2}, {"branch": 2, "at": "q = (1/19, 0, 1/17)", "equivalent_wavevectors": 12, "frequency_cm-1": 68, "speed_km_per_s": 9.5, "lifetime_ps": 23, "percent_of_heat": 3.1}, {"branch": 3, "at": "q = (1/19, 0, 1/17)", "equivalent_wavevectors": 12, "frequency_cm-1": 92, "speed_km_per_s": 11, "lifetime_ps": 12, "percent_of_heat": 2.4}, {"branch": 1, "at": "q = (1/19, 0, 1/17)", "equivalent_wavevectors": 12, "frequency_cm-1": 63, "speed_km_per_s": 7.4, "lifetime_ps": 16, "percent_of_heat": 1.3}, {"branch": 3, "at": "q = (1/19, 1/19, 1/17)", "equivalent_wavevectors": 12, "frequency_cm-1": 142, "speed_km_per_s": 9.2, "lifetime_ps": 11, "percent_of_heat": 1.2}, {"branch": 3, "at": "q = (1/19, 1/19, 0)", "equivalent_wavevectors": 6, "frequency_cm-1": 140, "speed_km_per_s": 9.4, "lifetime_ps": 20, "percent_of_heat": 1.1}], "heat_capacity_weighted_anharmonic_linewidth_percent_of_frequency": 1.4, "cubic_forces_at_classical_thermal_displacements_percent_of_harmonic": 14, "four_phonon_percent_of_heat_carrying_phonons_scattering": 6, "tunnelling_percent_of_conductivity": 1}, "structure": {"cell": {"a": 2.993, "c": 3.269}, "sites": [["Al", "1a", 0, 0, 0], ["B", "2d", "1/3", "2/3", 0.5]], "relaxed_in": "r²SCAN", "starting_structure": "a calculated one from the Materials Project"}, "ground_state": {"method": "r²SCAN", "program": "dft", "energy_above_hull_meV_per_atom": 18, "magnetic_order": "none"}, "notes_on_the_results": {"notes": ["The conductivity would be 7% higher without four-phonon scattering, and 4% lower in the relaxation-time approximation.", "Our own correction for the longest sound waves, which phono3py's mesh samples poorly, gives 7% of the conductivity.", "A separate calculation of its harmonic spectrum, by frozen waves, found no imaginary mode at its own wavevectors."]}, "run_times": {"this_property": ["Drawing of randomly displaced supercells: 1 s on 4 vCPUs (AMD EPYC).", "r²SCAN single point, 76 runs: from 4 s (24 atoms, 4×4×4 k-mesh) to 11 s (30 atoms, 180 k-points) on 16 vCPUs (AMD EPYC), summing to 8.1 min.", "r²SCAN single point, 6 runs (18 atoms): from 8 s (96 k-points) to 12 s (108 k-points) on 4 vCPUs, summing to 58 s.", "phono3py and FourPhonon, phonon Boltzmann transport with three-phonon scattering and randomly sampled four-phonon processes, after a fit of force constants to given forces (3 atoms, 6,137 three-phonon q-points): 5.8 min on 16 vCPUs (AMD EPYC).", "Together these used 3.8 vCPU-hours."]}}